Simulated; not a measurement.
{"formula": "Mn2Ga", "space_group": "Pnma", "property": "magnetic ground state among collinear orders", "method": {"name": "r²SCAN", "program": "dft", "known_error": "On metals of V to Ni other than oxides and halides in our tests, it told rightly whether a magnet has a net moment or is an antiferromagnet in 82 of 96, made strong magnets' net moments 14% too large on average, and gave moments to 13 of 22 that have no magnetic order. Its competing phases and elements may have used any of our builds. Put on one zero, their energies agreed within 0.13 meV per atom in nine of ten, but about one magnetic run in fifty ended in another state."}, "notes": ["The moments are spins alone, and a site's is that within a sphere whose radius is about 0.4 of its atom's shortest bond.", "A label such as Mn1 counts that element's sites, in the structure's order.", "Plain r²SCAN's moments in the antiferromagnetic metals that we tested were about right where the measured ones are large, but 1 to 2 μB too high where those are about 2 μB or less. Plain r²SCAN also gives moments, small or large, to many metals that have no magnetic order.", "r²SCAN's large moments on Mn made several metals' volumes over 5% too large in our tests."], "caution": "Some of these results are doubtful; see the notes after them.", "structure": {"cell": {"a": 5.419, "b": 3.965, "c": 8.044}, "sites": [["Mn", "4c", 0.0806, 0.25, 0.2272], ["Mn", "4c", 0.1549, 0.25, 0.5678], ["Ga", "4c", 0.1848, 0.25, 0.8932]], "relaxed_in": "r²SCAN", "starting_structure": "a calculated one from the Alexandria database"}, "values": {"magnetic_order": "antiferromagnetic", "kind_of_order_is_decided_in_this_method": true, "net_moment_μB_per_formula_unit": 0.0, "site_moments_μB": {"Mn1": [3.61, -3.61], "Mn2": [3.46, -3.46]}, "list_of_orders": [{"order": "the ground state's order (spins opposed in all of the Mn1–Mn1 pairs at 2.73 Å and 2/3 of the Mn1–Mn2 pairs at 2.76 Å)", "energy_meV_per_magnetic_atom": -57}, {"order": "spins opposed in none of the Mn1–Mn1 pairs at 2.73 Å and all of the Mn1–Mn2 pairs at 2.76 Å", "energy_meV_per_magnetic_atom": -39}, {"order": "parallel spins", "energy_meV_per_magnetic_atom": 0}]}, "measured": ["Measured on Mn2Ga (D022, I4/mmm): saturation moment per atom 0.47 μB."], "ground_state": {"method": "r²SCAN", "program": "dft", "energy_above_hull_meV_per_atom": 25}, "notes_on_the_results": {"notes": ["By their coarse meshes of k-points, the list's energies can be several meV off.", "Another structure of this formula, one built by analogy with a form of Ni₂Ga, in space group P3m1, lies 7 meV per atom below the crystal.", "Spins are opposed in all of the Mn1–Mn1 pairs at 2.73 Å and in 2/3 of the Mn1–Mn2 pairs at 2.76 Å.", "This is the lowest state found from 59 collinear starts. The list's distances and energies, per Mn, are from rougher runs with fewer k-points, on one structure close to the final one. With the two compared states relaxed and with the full k-points, this state lies 33 meV per Mn below parallel spins. The list leaves out further states, from +10.8 up."]}}